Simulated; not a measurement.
{"formula": "Ba3Ag2Zn2P4", "space_group": "P-3m1", "property": "lattice thermal conductivity", "of": {"temperature_K": 600}, "method": {"name": "the phonons' Boltzmann equation with three-phonon, four-phonon and isotope scattering but none by electrons, and wave-like tunnelling between branches, on forces from r²SCAN+rVV10", "program": "The DFT code, phono3py 4.13 and FourPhonon 1.3, with our own scripts for the force constants", "known_error": "In our tests near 300 K, some in PBEsol, crystals that were too anharmonic for this method or had imaginary modes came out at 0.3 to 4 times the measured value."}, "notes": ["The crystal is taken as perfectly ordered, and any mixing of its elements on one kind of site, as in a solid solution, would usually lower the conductivity, and greatly if their masses differ widely.", "An element's sites are numbered in the order in which the structure lists them.", "The supercells' electrons are smeared by 0.2 eV, which weakens any anomaly that comes from the Fermi surface.", "Wavevectors q are in the reciprocal axes of the conventional cell."], "caution": "Some of these results are doubtful; see the notes after them.", "values": {"conductivity_W_per_m_K": null}, "structure": {"cell": {"a": 4.35, "c": 16.264}, "sites": [["Ba", "1a", 0, 0, 0], ["Ba", "2c", 0, 0, 0.2795], ["Ag", "2d", "1/3", "2/3", 0.1402], ["Zn", "2d", "1/3", "2/3", 0.5554], ["P", "2d", "1/3", "2/3", 0.405], ["P", "2d", "1/3", "2/3", 0.8609]], "relaxed_in": "r²SCAN+rVV10", "starting_structure": "a calculated one from the Open Quantum Materials Database"}, "ground_state": {"method": "r²SCAN+rVV10", "program": "dft", "energy_above_hull_meV_per_atom": 55, "magnetic_order": "none"}, "notes_on_the_results": {"notes": ["The conductivity isn't settled, since in displacements as large as thermal motion's at 600 K the cubic forces are 32.3% of the harmonic ones, and we trust force constants of the lattice at rest only up to 30%. Its phonons' widths are on average 6.7% of their frequencies. The fitted force constants give no imaginary phonon.", "The solution itself came to 1.12 W/(m K), as a mean over directions. That and the figures below may be far off, and count as no values. In our tests, crystals that were too anharmonic mostly came out at 0.4 to 0.9 times their measured conductivities, but CuI at 4 times. The force constants were fitted to the forces in 92 randomly displaced supercells, without the long-range forces of Born charges, which need a gap.", "By direction, the solution came to 1.17 W/(m K) in the plane of a and b, and 1.01 along c.", "In r²SCAN+rVV10 the crystal has no gap, or one of under 0.1 eV. Heat that electrons carry, which is most of a good metal's, is left out, and so is their scattering of phonons. In our test, InAs, InSb and black phosphorus, whose calculated gaps are under 0.1 eV, came within 13% of their measured conductivities. Cu, TiC and θ-TaN came within 15% of the lattice's part in published calculations that have that scattering, but W was 4 times as high. Al was about 2 to 3.5 times as high as published even without it. TiN, HfN, TaC and NbC, which were checked for their high values, were 4 to 9 times as high as published lattice parts.", "The heat capacity is 1.69 MJ/(m³ K). In displacements as large as classical thermal motion's, the cubic forces are 32% of the harmonic ones. The strongest bonds set that figure, which says little of a loosely held atom. Over all the modes, most of which carry little heat, the phonons' widths are on average 6.7% of their frequencies. Four-phonon collisions make 23% of the scattering of those that carry the heat.", "Half of the heat is carried by phonons below 49 cm⁻¹, and nine tenths below 127, in a spectrum that reaches 322. Half is carried by free paths of over 8.0 nm, in modes that hold 1.2% of the heat capacity. Half is carried by phonons that are faster than 2.2 km/s, and half by those that live longer than 3.7 ps. These medians follow whichever modes still carry the heat, so more scattering can raise them.", "By frequency, in steps of 50 cm⁻¹ from zero, the shares of the heat are 51, 33, 7, 1, 1 and 4%, with 3% above 300. By branch, counted from the lowest at each wavevector, the first 6 carry 18, 15, 17, 5, 10 and 3%, and the other 27 together 32%.", "These are the 8 modes with the largest shares of the heat on this mesh of 675 wavevectors, each with its number of equivalent wavevectors, its frequency, speed and lifetime, and their joint share: branch 3 at q = (1/15, 0, 0), ×6, 26 cm⁻¹, 4.4 km/s, 12 ps, 5.7%; branch 3 at q = (0, 0, 1/3), ×2, 28 cm⁻¹, 4.0 km/s, 25 ps, 4.7%; branch 1 at q = (1/15, 0, 0), ×6, 15 cm⁻¹, 2.5 km/s, 24 ps, 3.5%; branch 1 at q = (0, 1/15, 1/3), ×6, 22 cm⁻¹, 2.4 km/s, 19 ps, 2.6%; branch 2 at q = (1/15, 0, 0), ×6, 16 cm⁻¹, 2.6 km/s, 15 ps, 2.3%; branch 5 at q = (1/15, 0, 1/3), ×6, 38 cm⁻¹, 3.4 km/s, 8.1 ps, 2.2%; branch 5 at q = (0, 1/15, 1/3), ×6, 39 cm⁻¹, 4.0 km/s, 5.8 ps, 2.2%; branch 5 at q = (1/15, 1/15, 1/3), ×12, 52 cm⁻¹, 3.8 km/s, 3.7 ps, 2.0%. The modes nearest Γ also stand for the longer waves that the mesh misses, so their shares, and those of the lowest frequencies, depend on the mesh. The four-phonon rates are sampled at random, so the lifetime and share of a mode that is scattered mostly that way can be far off.", "It would be 41% higher without four-phonon scattering, the same with one isotope of each element, and 1% lower by relaxation times, which treat every collision as resisting the flow. Tunnelling between modes gives 15% of it, or 0.17 W/(m K), which is left out of the shares of the heat above. Our own correction for the longest sound waves, which phono3py's mesh samples poorly, gives 11% of the conductivity. In grains of 100 nm, whose walls scatter every phonon, it is 0.96 W/(m K), or 86% as much. That includes 0.17 W/(m K) of tunnelling, which was calculated again with the walls' scattering added to the modes' widths. Of the heat in those grains, tunnelling aside, half is carried below 57 cm⁻¹ and nine tenths below 159, and the lowest three branches carry 43%. With tunnelling, the conductivity within such a grain is 1.03 W/(m K) along a, 1.03 along b and 0.80 along c. Tunnelling isn't calculated again for the mean values without four-phonon scattering and with one isotope of each element, but is held at 0.17 W/(m K).", "By the fitted force constants, the lowest optical mode at Γ is 45 cm⁻¹, moving the atoms mostly perpendicular to c, with 54% of its kinetic energy on Ba (54% on Ba2), 21% on Ag, 13% on P and 12% on Zn; and the lowest mode of the waves that double the cell, at A, is 24 cm⁻¹, moving the atoms mostly perpendicular to c, with 50% of its kinetic energy on Ba (27% on Ba1 and 24% on Ba2), 34% on Ag and 12% on P. Under 40 cm⁻¹ the fit can be off by tens of cm⁻¹, and can hide a weak instability. A mode can be low because its atoms are heavy, so these shares needn't show which atom is held most loosely.", "At 600 K its phonons are strongly damped. Heat then also shifts their frequencies, which is left out, and can change the value by a third or more.", "A separate calculation of its harmonic spectrum, by frozen waves, found no imaginary mode at its own wavevectors.", "The remaining notes are on the crystal's structure and ground state.", "The ground state's bands, in r²SCAN+rVV10, touch or overlap only slightly, and that functional can close a real gap."]}, "run_times": {"this_property": ["Drawing of randomly displaced supercells: 1 s on 4 vCPUs (Intel Xeon).", "r²SCAN+rVV10 single point, 96 runs: from 14 s (33 atoms, 36 k-points) to 60 s (55 atoms, 24 k-points) on 16 vCPUs (AMD EPYC), summing to 53 min.", "phono3py and FourPhonon, phonon Boltzmann transport with three-phonon scattering and randomly sampled four-phonon processes, after a fit of force constants to given forces (11 atoms, 675 three-phonon q-points): 2.7 min on 16 vCPUs (AMD EPYC).", "Together these used 15 vCPU-hours."]}}